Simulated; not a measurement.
{"formula": "TbAu3Al7", "space_group": "R-3c", "property": "plasma frequency and Fermi velocity", "method": {"name": "r²SCAN", "program": "Our DFT code and BoltzTraP2 26.3.1", "known_error": "In our tests on 28 metals, its plasma frequencies missed the measured ones by 13% in the median and were mostly too high, most of all in the magnets Fe and FeSn, at 1.7 and 2.6 times the measured."}, "notes": ["BoltzTraP2 interpolated the bands from 65 irreducible k-points. The sums over the Fermi surface are at 300 K, without spin–orbit coupling. The plasma frequency is Drude's, unscreened. All electrons are taken to have one mean free path λ, which isn't calculated. Correlations that make electrons heavier are left out.", "The remaining notes are on the crystal's structure and ground state.", "Tb is calculated as trivalent, with its 4f electrons held in the core, so their moment and levels are left out. Its PAW file is pslibrary's, regenerated with an added f projector that was set by agreement with VASP.", "The ground state's values with spin–orbit coupling are our DFT code's without it, plus the changes that VASP finds in r²SCAN, since our DFT code can't add it with our PAW files that hold 4f electrons in the core."], "structure": {"cell": {"a": 8.056, "c": 20.961}, "sites": [["Tb", "6b", 0, 0, 0], ["Au", "18e", 0.3248, 0, 0.25], ["Al", "6a", 0, 0, 0.25], ["Al", "36f", 0.0101, 0.205, 0.1371]], "relaxed_in": "r²SCAN", "starting_structure": "a measured one from the Crystallography Open Database"}, "values": {"plasma_frequency_eV": 3.56, "rms_fermi_velocity_1e5_m_per_s": 7.01, "resistivity_times_mean_free_path_1e-16_ohm_m2": 28.5, "lowest_plasma_frequency_eV": 2.13, "highest_plasma_frequency_eV": 4.1, "resistivity_times_mean_free_path_along_best_axis_1e-16_ohm_m2": 22.2, "resistivity_times_mean_free_path_along_worst_axis_1e-16_ohm_m2": 66.0}, "ground_state": {"method": "r²SCAN", "program": "our DFT code", "energy_above_hull_meV_per_atom": 0, "magnetic_order_without_4f_moments": "none"}, "notes_on_the_results": {"notes": ["The plasma frequency is 4.10 eV in the ab plane and 2.13 along c, with a root mean square of 3.56. On their own k-mesh, these sums have 0.18 states per eV and atom at the Fermi level.", "The resistivity times λ is 22.2 × 10⁻¹⁶ Ω m² in the ab plane and 66.0 along c, with a harmonic mean of 28.5."]}, "run_times": {"this_property": ["Our DFT code, r²SCAN single point with band energies, 3 runs (22 atoms, 5×5×5 k-mesh): from 11 s (bands at 32 k-points) to 32 s (bands at 320 k-points) on 16 vCPUs (AMD EPYC), summing to 64 s.", "BoltzTraP2, band interpolation and Boltzmann transport, 2 runs (22 atoms, 5 bands): 4 s (65 irreducible k-points) and 5 s (32 irreducible k-points) on 4 vCPUs (AMD EPYC).", "Together these used 18 vCPU-minutes."]}}